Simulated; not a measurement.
{"formula": "Bi2FeSbO8", "space_group": "Cmmm", "property": "plasma frequency and Fermi velocity", "method": {"name": "r²SCAN+U (U = 2.5 eV on Fe)", "program": "The DFT code and BoltzTraP2 26.3.1", "known_error": "In our tests on 28 metals, its plasma frequencies missed the measured ones by 13% in the median and were mostly too high, most of all in the magnets Fe and FeSn, at 1.7 and 2.6 times the measured."}, "notes": ["BoltzTraP2 interpolated the bands from 219 irreducible k-points. The sums over the Fermi surface are at 300 K, without spin–orbit coupling. The plasma frequency is Drude's, unscreened. All electrons are taken to have one mean free path λ, which isn't calculated. Correlations that make electrons heavier are left out.", "These figures depend on the U, and this method can leave a real Mott insulator metallic.", "These are the figures of the magnetic order that is given, and can change much with that order.", "The remaining notes are on the crystal's structure and ground state.", "r²SCAN+U can choose the wrong magnetic order, or give one to a crystal that really has none."], "caution": "The crystal's structure or ground state is in some doubt; see the notes after the results.", "values": {"plasma_frequency_eV": 2.23, "rms_fermi_velocity_1e5_m_per_s": 3.39, "resistivity_times_mean_free_path_1e-16_ohm_m2": 35.9, "lowest_plasma_frequency_eV": 1.53, "highest_plasma_frequency_eV": 2.96, "resistivity_times_mean_free_path_along_best_axis_1e-16_ohm_m2": 21.8, "resistivity_times_mean_free_path_along_worst_axis_1e-16_ohm_m2": 60.3, "spin_polarisation_of_current_percent": 17}, "structure": {"cell": {"a": 6.853, "b": 6.957, "c": 6.632}, "sites": [["Bi", "4k", 0, 0, 0.2449], ["Fe", "2b", 0.5, 0, 0], ["Sb", "2c", 0.5, 0, 0.5], ["O", "4g", 0.2152, 0, 0], ["O", "4h", 0.21, 0, 0.5], ["O", "8n", 0, 0.32, 0.261]], "relaxed_in": "r²SCAN+U (U = 2.5 eV on Fe)", "starting_structure": "a calculated one from the Alexandria database"}, "ground_state": {"method": "r²SCAN+U", "program": "dft", "energy_above_hull_meV_per_atom": 124, "magnetic_order": "ferromagnetic", "kind_of_order_is_decided_in_this_method": false}, "notes_on_the_results": {"notes": ["The plasma frequency is 2.96 eV along b, 1.95 along c and 1.53 along a, with a root mean square of 2.23.", "The resistivity times λ is 21.8 × 10⁻¹⁶ Ω m² along b, 47.4 along c and 60.3 along a, with a harmonic mean of 35.9.", "The mean plasma frequency is 1.71 eV for the majority spin and 1.43 eV for the minority spin, which add in squares. In these sums the two spins have 0.12 and 0.10 states per eV and atom, with root-mean-square velocities of 3.47 and 3.29 × 10⁵ m/s. With one relaxation time, the current's spin polarisation is 17%, in favour of the majority spin.", "The remaining notes are on the crystal's structure and ground state.", "The magnetic order is undecided, since the lowest states are too close to rank with confidence.", "The crystal comes out as a metal with its U, which suits insulators: a U favours moments, and an order of charges or orbitals that would open a gap can be missed."]}, "run_times": {"this_property": ["r²SCAN+U single point with band energies, 3 runs (12 atoms, 768 k-points, spin-polarised): from 24 s (bands at 93 k-points) to 41 s (bands at 320 k-points) on 16 vCPUs (AMD EPYC), summing to 92 s.", "BoltzTraP2, band interpolation and Boltzmann transport, 2 runs (12 atoms, 4 bands): 2 s (93 irreducible k-points) and 3 s (219 irreducible k-points) on 4 vCPUs (AMD EPYC).", "Together these used 25 vCPU-minutes."]}}